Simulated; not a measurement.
{"formula": "Mg4Ni5Bi4", "space_group": "R3m", "property": "Bader charges", "method": {"name": "r²SCAN, with Bader's analysis of the density", "program": "our DFT code", "known_error": "In our tests on over 100 crystals, our DFT code's and VASP's mean charges of an element differed by 0.01 e in the median, and by about 0.3 e at most, in perchlorates, where our DFT code's match a calculation with all the electrons."}, "notes": ["Sites are numbered by element in the order of the structure's list, and are given only where an element's atoms differ by 0.05 e or more.", "A Bader charge is not an oxidation state: in a salt it's usually smaller, and in an alloy it also counts how the atoms share the space.", "Our own script averages the atoms' charges, and gives any maximum of the density on a bond between two like atoms of a non-metal or metalloid to those atoms.", "Electrons between the atoms, as in an electride, count as an atom's unless the density has a maximum there.", "The values leave out spin–orbit coupling."], "values": {"mean_charges_e": {"Mg": 1.58, "Ni": -0.8, "Bi": -0.57}, "charges_of_unlike_sites_e": {"Ni1": -0.97, "Ni2": -0.76, "Ni3": -0.84, "Ni4": -0.94, "Ni5": -0.51, "Bi1": -0.65, "Bi2": -0.67, "Bi3": -0.38, "Bi4": -0.6}, "mean_basin_volumes_Å3": {"Mg": 6.3, "Ni": 18.5, "Bi": 30.9}}, "structure": {"cell": {"a": 4.411, "c": 42.932}, "sites": [["Mg", "3a", 0, 0, 0], ["Mg", "3a", 0, 0, 0.2458], ["Mg", "3a", 0, 0, 0.4971], ["Mg", "3a", 0, 0, 0.7479], ["Ni", "3a", 0, 0, 0.0607], ["Ni", "3a", 0, 0, 0.3095], ["Ni", "3a", 0, 0, 0.5624], ["Ni", "3a", 0, 0, 0.8099], ["Ni", "3a", 0, 0, 0.9343], ["Bi", "3a", 0, 0, 0.123], ["Bi", "3a", 0, 0, 0.3733], ["Bi", "3a", 0, 0, 0.6245], ["Bi", "3a", 0, 0, 0.8715]], "relaxed_in": "r²SCAN", "starting_structure": "a calculated one from the Open Quantum Materials Database"}, "ground_state": {"method": "r²SCAN", "program": "our DFT code", "energy_above_hull_meV_per_atom": 54, "magnetic_order": "none"}, "run_times": {"this_property": ["Our DFT code, r²SCAN single point with Bader charges (13 atoms, 432 k-points): 1.7 min on 4 vCPUs (Intel Xeon)."]}}